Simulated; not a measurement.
{"formula": "Ca3Pd2Au9", "space_group": "Immm", "property": "optical response and colour of a metal", "method": {"name": "r²SCAN", "program": "dft", "known_error": "In our tests on 21 metals, its reflectance near 633 nm missed the measured one by 4 percentage points in the median, but by 19 to 28 in copper, TiN and AuAl₂, and in an earlier test by 38 in VN."}, "notes": ["The spectrum is that of independent particles, without local fields or spin–orbit coupling. The free electrons' damping isn't calculated, but taken as 0.1 eV. The transitions between bands are smeared by 0.1 eV, and their lifetimes, which would smooth peaks and dips, are left out.", "A reflectance is a flat surface's at normal incidence, and the colour is that of its mirror reflection in daylight. They and ε are means over polarisations. The film is free-standing and has that mean ε, and the sunlight is AM1.5G. The sphere is far smaller than the wavelength, and a value for a range is a mean over photon energy.", "r²SCAN puts the filled d bands of Au too high, so any transitions from them begin too low, in a true metal by some tenths of an eV.", "The lowest plasmon is taken as the first energy at which ε₁ rises through zero with an ε₂ under 2, or under 5 if that zero is sharp."], "structure": {"cell": {"a": 4.502, "b": 10.178, "c": 12.473}, "sites": [["Ca", "2a", 0, 0, 0], ["Ca", "4i", 0, 0, 0.3023], ["Pd", "4h", 0, 0.1658, 0.5], ["Au", "2d", 0.5, 0, 0.5], ["Au", "8l", 0, 0.2756, 0.1238], ["Au", "8l", 0, 0.3689, 0.3405]], "relaxed_in": "r²SCAN", "starting_structure": "a calculated one from the Alexandria database"}, "values": {"unscreened_plasma_energy_of_free_electrons_eV": 4.15, "least_unscreened_plasma_energy_over_polarisations_eV": 3.73, "polarisation_of_plasmon_and_onset": "along a", "lowest_plasmon_eV": null, "interband_onset_eV": null, "reflectance_percent": {"450 nm": 51, "550 nm": 50, "633 nm": 51, "650 nm": 52}, "permittivity_at_633_nm": {"ε1": -2.5, "ε2": 13}, "interband_ε2": {"0.5 eV": 82, "0.75 eV": 39, "1 eV": 31, "1.25 eV": 23, "1.5 eV": 16, "2 eV": 13, "3 eV": 9.6, "5 eV": 4.9}, "plasmonic_quality_−ε1/ε2_at_633_nm": 0.19, "colour_CIELAB": {"L*": 76, "a*": 1, "b*": -1, "C*": 1}, "sunlight_absorbed_by_an_opaque_piece_percent": 39, "daylight_through_a_10_nm_film_percent": 32, "width_of_hyperbolic_range_eV": 0.0, "absorption_of_a_small_sphere_in_water_um2_per_um3": {"400 to 700 nm": 22, "700 to 1350 nm": 6.6}, "mean_interband_ε2_from_800_to_2500_nm": 33}, "ground_state": {"method": "r²SCAN", "program": "dft", "energy_above_hull_meV_per_atom": 26, "magnetic_order": "none"}, "notes_on_the_results": {"notes": ["The free electrons' plasma energy is 4.15 eV (4.5 along a, 4.2 along b and 3.7 along c). The plasmon is given for light polarised along a, where the crystal conducts best. That polarisation's ε₁ first rises through zero at 8.00 eV, but with an ε₂ of 2.2 that is too damped to count as a plasmon. With such a loss a zero counts only if its width is under a fifth of its energy, and this one's width is 5.09 eV. That polarisation has no plasmon up to 24 eV.", "For light polarised along a, the ε₂ of the transitions between bands is already over 1 at 0.3 eV, the lowest energy that is looked at, so no onset is given.", "At 633 nm, depending on the polarisation, it reflects 51% along a, 56% along b and 48% along c, a contrast of 7 points by the unrounded values.", "The absorption of a small sphere of it in water has no strong, clear peak between 0.5 and 5 eV, but rises to 88 μm² per μm³ by 5 eV. The sphere's plasmon needs ε₁ near −3.5 and a small ε₂.", "From 2.01 eV to 2.22 eV, ε₁ is negative for one polarisation and positive for another, and that is the widest of several such stretches. But to count as hyperbolic it has to be larger in size than ε₂ in both, and no such range is 0.05 eV wide. Within that stretch it comes nearest at 2.12 eV, where ε is −1.8 + 13i along a, −3.5 + 12i along b and 0.55 + 14i along c."]}, "run_times": {"this_property": ["r²SCAN single point with independent-particle optics (14 atoms, 288 k-points, 144-point k-mesh for the optics, 227 bands, k·p interpolation between the k-points): 1.9 min on 16 vCPUs (Intel Xeon)."]}}